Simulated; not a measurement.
{"formula": "SrAg4Sb2", "space_group": "R-3m", "property": "dilute substitutional solute", "of": {"solute": "Si"}, "method": {"name": "r²SCAN supercell, relaxed in a fixed cell and corrected for its strain", "program": "dft", "known_error": "In pure non-magnetic metals, plain r²SCAN missed 22 measured heats of solution by 0.13 eV on average and up to 0.5, 32 changes of volume by 0.6 Å³ and up to 3.8, with transition metals' the worst, and 18 bindings with a vacancy by 0.07 eV and up to 0.2, and all three heats at saturation were 0.3 to 0.7 eV too high; no compound was checked."}, "notes": ["One atom of Si took the place of one of Sb or Ag or Sr in a supercell of 56 atoms that repeats every 9.5 Å, and the atoms were relaxed in the fixed cell. Each of four unlike sites was calculated.", "An element's sites are numbered in the order in which the structure lists them.", "The values leave out spin–orbit coupling."], "values": {"replaces": "Sb", "heat_of_solution_from_its_element_eV": 0.91, "chemical_potential_of_the_replaced_atom_for_that_heat_from_its_element_eV": 0.0, "heat_of_solution_at_saturation_eV": 0.91, "change_of_volume_Å3_per_solute_atom": -9.0}, "structure": {"cell": {"a": 4.747, "c": 25.348}, "sites": [["Sr", "3a", 0, 0, 0], ["Ag", "6c", 0, 0, 0.1431], ["Ag", "6c", 0, 0, 0.4359], ["Sb", "6c", 0, 0, 0.2548]], "relaxed_in": "r²SCAN", "starting_structure": "a measured one from the Crystallography Open Database"}, "ground_state": {"method": "r²SCAN", "program": "dft", "energy_above_hull_meV_per_atom": 14, "magnetic_order": "none"}, "notes_on_the_results": {"notes": ["Its heat of solution on Sb is 0.91 eV, counted from Si (space group Fd-3m). That is for the growth of the host that favours the solute most, with a chemical potential, counted from the element at 0 K, of 0.00 eV for Sb, in equilibrium with elemental Sb. The heat would be 1.59 eV on Ag2, 2.01 eV on Ag1 and 2.04 eV on Sr, in the growth that favours each. None of the compounds of Si that were calculated would form first in that growth, so the heat at saturation is the same. The higher the heat at saturation, the less dissolves.", "With the Si on Sb, relaxing moves the nearest atoms: 7 Ag by between 0.28 Å inwards and 0.22 Å outwards. The Si ends 0.17 Å off the site, and as nearest neighbours has 7 Ag at 2.56 to 3.51 Å and 3 Sr at 3.30 to 3.42 Å. By the cell's stress and the host's bulk modulus, each atom of Si would shrink the crystal by 9.0 Å³, or 38% of a mean atom's volume. The solute is set against the supercell relaxed without it, which lies 0.04 eV under the undistorted crystal. This state has no moments, and no run started with one on the solute.", "On Ag2 the Si would change the volume by +0.1 Å³, and has 4 Ag at 2.65 to 2.93 Å and 3 Sb at 2.85 Å. On Ag1 it would change the volume by −0.1 Å³, and has 4 Sb at 2.79 to 3.30 Å and 6 Ag at 2.86 to 3.04 Å. On Sr it would change the volume by −5.7 Å³, ends 0.98 Å off the site, and has 3 Sb at 2.78 Å and 1 Ag at 2.98 Å.", "No site between the atoms was calculated. Each cell was relaxed again after the Si had been pushed 0.3 Å off its place, so that no symmetry could hold it. That lowered the cell's energy by 0.03 eV for the lone Si on Sb, 0.05 eV for the lone Si on Ag2, 0.07 eV for the lone Si on Ag1 and 0.40 eV for the lone Si on Sr, and the results above are for those forms. A lower form may still have been missed. Zero-point motion and the entropy of vibrations are left out."]}, "run_times": {"this_property": ["Choice of a supercell: 3 s on 16 vCPUs (AMD EPYC).", "r²SCAN single point, 3 runs (7 atoms, 864 k-points): 22 to 35 s each on 4 vCPUs, summing to 91 s.", "r²SCAN single point, 20 runs (56 atoms): from 30 s (16 k-points, spin-polarised) to 7.7 min (108 k-points) on 16 vCPUs, summing to 59 min.", "r²SCAN relaxation in a fixed cell, 16 runs (56 atoms, 16 k-points): from 24 s (4 steps) to 5.5 min (9 steps) on 16 vCPUs, summing to 26 min.", "Together these used 23 vCPU-hours.", "Its runs, timed or not, include those on the perfect crystal, but not any shared ones behind its elements' energies and its competing phases."]}}